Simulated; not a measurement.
{"formula": "La7Ge3", "space_group": "P6_3mc", "property": "Bader charges", "method": {"name": "r²SCAN, with Bader's analysis of the density", "program": "our DFT code", "known_error": "In our tests on over 100 crystals, our DFT code's and VASP's mean charges of an element differed by 0.01 e in the median, and by about 0.3 e at most, in perchlorates, where our DFT code's match a calculation with all the electrons."}, "notes": ["Sites are numbered by element in the order of the structure's list, and are given only where an element's atoms differ by 0.05 e or more.", "A Bader charge is not an oxidation state: in a salt it's usually smaller, and in an alloy it also counts how the atoms share the space.", "Our own script averages the atoms' charges, and gives any maximum of the density on a bond between two like atoms of a non-metal or metalloid to those atoms.", "Electrons between the atoms, as in an electride, count as an atom's unless the density has a maximum there.", "The remaining notes are on the crystal's structure and ground state.", "r²SCAN can give a metal moments that are too large, or that the real one lacks, and can choose the wrong order."], "values": {"mean_charges_e": {"La": 0.85, "Ge": -1.96}, "charges_of_unlike_sites_e": {"La1": 0.91, "La2": 1.0, "La3": 0.69}, "mean_basin_volumes_Å3": {"La": 30.5, "Ge": 35.7}, "electrons_outside_the_atoms_per_formula_unit": 0.08}, "structure": {"cell": {"a": 10.668, "c": 6.53}, "sites": [["La", "2b", "1/3", "2/3", 0], ["La", "6c", 0.1238, 0.8762, 0.1896], ["La", "6c", 0.465, 0.535, 0.4461], ["Ge", "6c", 0.1909, 0.8091, 0.7357]], "relaxed_in": "r²SCAN", "starting_structure": "a calculated one from the Alexandria database"}, "ground_state": {"method": "r²SCAN", "program": "our DFT code", "energy_above_hull_meV_per_atom": 0, "magnetic_order": "antiferromagnetic"}, "notes_on_the_results": {"notes": ["The density has maxima away from the nuclei, whose 0.08 electrons per formula unit belong to no atom."]}, "run_times": {"this_property": ["Our DFT code, r²SCAN single point with Bader charges (20 atoms, 200 k-points, spin-polarised): 3.9 min on 16 vCPUs (AMD EPYC)."]}}